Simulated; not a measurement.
{"formula": "CoSbTe", "space_group": "P2_13", "property": "band gap", "method": {"name": "HSE06, without phonons or spin–orbit coupling, but for the values that name the coupling", "program": "dft", "known_error": "In our tests on eight compounds of Cr, Fe, Co or Ni without moments, HSE06's gap was always wider than the measured one, by 0.5 to 2.3 eV, about as much as it lay above plain r²SCAN's."}, "notes": ["If this gap lies between the filled and the empty d levels of Co, HSE06 may overstate it, since in pyrite it sets such levels over 1 eV farther apart than GW does (Zhang and Jiang, 2021, Front. Chem. 9, 747972).", "HSE06's band edges were sought on its k-mesh, at points where the ground state's bands lie at or near their edges, and where its own levels pointed to a narrower gap. So a place that symmetry doesn't fix is usually taken from those bands, and is only rough.", "The change that spin–orbit coupling makes to the gap is from HSE06 made self-consistent with it.", "Coordinates of k are in the reciprocal axes of the conventional cell."], "values": {"band_gap_eV": 0.85, "gap_type": "indirect", "valence_top_at": "near k = (0.23, 0, 0)", "conduction_bottom_at": "near k = (0.06, 0, 0)", "least_direct_gap_eV": 0.91, "least_direct_gap_at": "near k = (0.2, 0, 0)", "band_gap_with_spin_orbit_eV": 0.82, "least_direct_gap_with_spin_orbit_eV": 0.88}, "structure": {"cell": {"a": 6.25}, "sites": [["Co", "4a", 0.2501, 0.2501, 0.2501], ["Sb", "4a", 0.6192, 0.6192, 0.6192], ["Te", "4a", 0.8797, 0.8797, 0.8797]], "relaxed_in": "r²SCAN", "starting_structure": "a calculated one from the Alexandria database"}, "ground_state": {"method": "r²SCAN", "program": "dft", "energy_above_hull_meV_per_atom": 43, "band_gap_eV": 0.48, "band_gap_with_spin_orbit_eV": 0.47, "magnetic_order": "none"}, "notes_on_the_results": {"notes": ["At their nearest, the two edges' k-points lie 0.17 Å⁻¹ apart.", "The remaining notes are on the crystal's structure and ground state.", "The crystal lies 43 meV per atom above another structure of this formula, one built by analogy with a form of FeSbTe, in space group P2_1/c."]}, "run_times": {"this_property": ["HSE06 single point with band energies, 2 runs (12 atoms): 17 s (3×3×3 k-mesh, bands at 4 k-points) and 26 s (54 k-points, bands at 6 k-points) on 16 vCPUs (AMD EPYC).", "HSE06 single point (12 atoms, 54 k-points): 22 s on 16 vCPUs (AMD EPYC).", "HSE06+SOC single point with band energies (12 atoms, 3×3×3 k-mesh, bands at 4 k-points): 2.6 min on 32 vCPUs (AMD EPYC).", "Together these used 1.7 vCPU-hours."]}}